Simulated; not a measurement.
{"formula": "NbAs", "space_group": "I4_1md", "property": "a calculation that gave no result", "of": {"calculation": "a search for hops in a learned potential", "settings": {"ion": "As", "by": "vacancy"}}, "method": {"name": "a search for hops in a learned potential, for the crystal as relaxed in r²SCAN", "program": "UPET 0.3.1, and our DFT code"}, "caution": "The crystal's structure or ground state is in some doubt; see the notes after the results.", "structure": {"cell": {"a": 3.458, "c": 11.763}, "sites": [["Nb", "4a", 0, 0, 0], ["As", "4a", 0, 0, 0.4178]], "relaxed_in": "r²SCAN", "starting_structure": "a measured one from the Crystallography Open Database"}, "ground_state": {"method": "r²SCAN", "program": "our DFT code", "energy_above_hull_meV_per_atom": 0, "magnetic_order": "none"}, "notes_on_the_results": {"notes": ["No barrier is given for As by vacancies, since the lowest path that was found between As's own sites needs a hop of 3.46 Å, while Nb's lie 2.62 Å from them, so that a cycle of jumps through those, which isn't tried, may be lower. So DFT had no sound path to calculate. The search ran in the learned potential PET-MAD, in a supercell of 64 atoms that repeats every 9.8 Å, with the crystal's lattice held. The vacancy and its saddles were then relaxed again in a cell of 256 atoms (18.2 Å), whose energies are given. Energies are counted from the vacancy's lowest form. The lowest hops are one of 3.46 Å along a, with its saddle at 1.89 eV; one of 3.41 Å along ⟨201⟩, at 1.94 eV. Of 5 candidate hops, 2 were followed to a saddle. As the potential relaxes them, without DFT, the hops that it followed to a saddle cross the crystal along a, or along a like direction in a separate row at 1.89 eV, which fails a check and may be far off. That figure doesn't count as a value. Every barrier, place, length and energy here, but the perfect crystal's, comes from structures that the learned potential relaxed and DFT didn't. Within one search, any second potential only recalculates the energies, with no atom moved, and its figures aren't given here.", "The remaining notes are on the crystal's structure and ground state.", "Only estimates put some other structures of this formula higher, so one may still be lower. They rest partly on a stored DFT result in ABINIT's r²SCAN, shifted by a fit to the scale of our DFT code's r²SCAN, and partly on a structure that a learned potential relaxed, and DFT didn't.", "The ground state's bands, in r²SCAN, touch or overlap only slightly, and that functional can close a real gap."]}, "run_times": {"this_calculation": ["The learned potential PET-MAD, relaxations and nudged elastic bands for a vacancy's hops (63 atoms, at least 2 paths, minima and saddles relaxed again with 255 atoms): 1.7 min on 16 vCPUs (AMD EPYC)."]}}